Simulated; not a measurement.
{"formula": "Pd7As2Te", "space_group": "I4/mmm", "property": "plasma frequency and Fermi velocity", "method": {"name": "r²SCAN", "program": "The DFT code and BoltzTraP2 26.3.1", "known_error": "In our tests on 28 metals, its plasma frequencies missed the measured ones by 13% in the median and were mostly too high, most of all in the magnets Fe and FeSn, at 1.7 and 2.6 times the measured."}, "notes": ["BoltzTraP2 interpolated the bands from 918 irreducible k-points. The sums over the Fermi surface are at 300 K, without spin–orbit coupling. The plasma frequency is Drude's, unscreened. All electrons are taken to have one mean free path λ, which isn't calculated. Correlations that make electrons heavier are left out."], "structure": {"cell": {"a": 4.12, "c": 19.812}, "sites": [["Pd", "2a", 0, 0, 0], ["Pd", "4d", 0, 0.5, 0.25], ["Pd", "8g", 0, 0.5, 0.104], ["As", "4e", 0, 0, 0.1731], ["Te", "2b", 0, 0, 0.5]], "relaxed_in": "r²SCAN", "starting_structure": "a calculated one from the Alexandria database"}, "values": {"plasma_frequency_eV": 4.03, "rms_fermi_velocity_1e5_m_per_s": 4.73, "resistivity_times_mean_free_path_1e-16_ohm_m2": 15.5, "lowest_plasma_frequency_eV": 1.78, "highest_plasma_frequency_eV": 4.77, "resistivity_times_mean_free_path_along_best_axis_1e-16_ohm_m2": 11.1, "resistivity_times_mean_free_path_along_worst_axis_1e-16_ohm_m2": 68.9}, "ground_state": {"method": "r²SCAN", "program": "dft", "energy_above_hull_meV_per_atom": 55, "magnetic_order": "none"}, "notes_on_the_results": {"notes": ["The plasma frequency is 4.77 eV in the ab plane and 1.78 along c, with a root mean square of 4.03. On their own k-mesh, these sums have 0.47 states per eV and atom at the Fermi level.", "The resistivity times λ is 11.1 × 10⁻¹⁶ Ω m² in the ab plane and 68.9 along c, with a harmonic mean of 15.5."]}, "run_times": {"this_property": ["r²SCAN single point with band energies (10 atoms, 256 k-points, bands at 60 k-points): 20 s on 4 vCPUs (AMD EPYC).", "r²SCAN single point with band energies, 6 runs (10 atoms, 256 k-points): from 11 s (bands at 157 k-points) to 29 s (bands at 918 k-points) on 16 vCPUs (AMD EPYC), summing to 1.9 min.", "BoltzTraP2, band interpolation and Boltzmann transport, 4 runs (10 atoms): from 4 s (7 bands, 60 irreducible k-points) to 9 s (7 bands, 918 irreducible k-points) on 4 vCPUs (AMD EPYC), summing to 23 s.", "Together these used 33 vCPU-minutes."]}}